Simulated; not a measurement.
{"formula": "Ti6Sb2N", "space_group": "P-3m1", "property": "relaxed structure and formation energy", "method": {"name": "r²SCAN", "program": "dft", "known_error": "On compounds other than oxides and halides in our tests, it missed measured formation enthalpies by 0.06 eV per atom and volumes by 1.6% on average. Its competing phases and elements may have used any of our builds. Put on one zero, their energies agreed within 0.13 meV per atom in nine of ten, but about one magnetic run in fifty ended in another state."}, "notes": ["A learned potential took the relaxation's first steps, and DFT finished it. No distortion of lower symmetry was looked for, except any that an order of spins or orbitals brings, so the crystal may be unstable against one.", "The values with spin–orbit coupling rest on a further run, with no atom moved and the spins started along c. All the others leave it out.", "The hull is built from a list of measured and predicted phases of these elements, in the same method. Most of those were relaxed by a learned potential and then loosely by DFT, which in a few left the potential's cell as it was.", "In our tests the cohesive energies of 22 transition metals missed by 0.4 eV per atom on average, and a compound carries its elements' errors in proportion.", "The states at the Fermi level are averaged over about 0.1 eV.", "The formation energy is relative to ω-Ti (lower in r²SCAN than its usual form), rhombohedral Sb and N₂ molecules.", "Our list of phases has no other structure of this formula, so none was compared."], "caution": "Some of these results are doubtful; see the notes after them.", "structure": {"cell": {"a": 5.873, "c": 4.814}, "sites": [["Ti", "6i", 0.1624, 0.8376, 0.2595], ["Sb", "2d", "1/3", "2/3", 0.752], ["N", "1a", 0, 0, 0]], "relaxed_in": "r²SCAN", "before_relaxation": {"source": "a calculated one from the Alexandria database", "space_group": "P-3m1", "cell": {"a": 5.913, "c": 4.81}, "sites": [["Ti", "6i", 0.1624, 0.8376, 0.2588], ["Sb", "2d", "1/3", "2/3", 0.7516], ["N", "1a", 0, 0, 0]]}}, "values": {"formation_energy_eV_per_atom": -0.811, "energy_above_hull_meV_per_atom": 43, "cohesive_energy_eV_per_atom": 5.03, "band_gap_eV": 0.0, "states_at_fermi_level_per_eV_per_atom": 0.95, "unenhanced_sommerfeld_coefficient_mJ_per_K2_per_mol_of_atoms": 2.23, "density_g_per_cm3": 6.29, "volume_Å3_per_atom": 15.98, "magnetic_order": "ferromagnetic", "kind_of_order_is_decided_in_this_method": false, "net_moment_μB_per_formula_unit": 0.31, "formation_energy_with_spin_orbit_eV_per_atom": -0.809, "band_gap_with_spin_orbit_eV": 0.0, "dimensions_of_bonding": 3, "is_polar": false, "nearest_neighbours_Å": {"Ti–N": 2.07, "Ti–Sb": 2.94}, "neighbours": {"Ti": "1 N at 2.07 Å, 8 Ti at 2.84 to 3.01 Å and 4 Sb (3 at 2.94 and 1 at 3.00 Å)", "Sb": "12 Ti (9 at 2.94 and 3 at 3.00 Å) [anticuboctahedron]", "N": "6 Ti at 2.07 Å [NTi₆ octahedron]"}, "lowest_mixture_of_other_formulas": [{"formula": "Ti2Sb", "space_group": "Cmce", "share_of_atoms": 0.667, "formation_energy_eV_per_atom": -0.551, "structure_is_from": "our own calculations"}, {"formula": "Ti2N", "space_group": "P4_2/mnm", "share_of_atoms": 0.333, "formation_energy_eV_per_atom": -1.458, "structure_is_from": "the Materials Project"}], "energy_above_that_mixture_meV_per_atom": 43}, "notes_on_the_results": {"notes": ["The magnetic order is undecided, since the lowest states are too close to rank with confidence. DFT often gives a metal weak moments that the real one lacks, so this one's may not be real.", "Its states at the Fermi level have no value with spin–orbit coupling, since the ground state and the further runs with it and without it don't all have the same net moment, which may or may not be the coupling's doing."]}, "run_times": {"relaxation_and_ground_state": ["The learned potential PET-MAD, first guess at the structure, which DFT may not use (9 atoms): 13 s on 4 vCPUs (AMD EPYC).", "r²SCAN single point, 6 runs (9 atoms): from 7 s (252 k-points, light settings) to 30 s (252 k-points, spin-polarised, light settings) on 4 vCPUs (AMD EPYC), summing to 92 s.", "r²SCAN single point, 6 runs (spin-polarised): from 10 s (18 atoms, 144 k-points, light settings) to 21 s (9 atoms, 252 k-points, light settings) on 16 vCPUs (AMD EPYC), summing to 83 s.", "r²SCAN relaxation (9 atoms, 384 k-points, 6 steps): 9 s on 16 vCPUs (AMD EPYC).", "r²SCAN single point with band energies (9 atoms, 750 k-points, bands at 214 k-points, spin-polarised): 22 s on 16 vCPUs (AMD EPYC).", "r²SCAN single point with density of states (9 atoms, 150 k-points, 1,200-point k-mesh for the density of states, spin-polarised): 14 s on 16 vCPUs (AMD EPYC).", "r²SCAN+SOC single point with density of states (9 atoms, 150 k-points, 1,200-point k-mesh for the density of states): 33 s on 16 vCPUs (AMD EPYC).", "Together these used 50 vCPU-minutes."]}}